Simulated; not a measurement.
{"reaction": "SnF4 + NH3 → SnF3(NH2) + HF", "what": "Exchange of F in tin tetrafluoride with NH3, in the gas", "ligands": {"NH2": "amido"}, "about": "Each species is calculated as one uncharged molecule in vacuum, in its lowest form found, whatever its form in a real solid, liquid or vapour. Molecules are chosen to fill series, and some have never been made.", "series": ["Exchange of F in MF4 with NH3, in the gas", "Exchange of X in SnX4 with NH3, in the gas", "Exchange of F in SnF4 with a co-reactant, in the gas"], "method": {"program": "The DFT code, in Gaussian basis sets, with all electrons and scalar relativity (X2C).", "structures": "Shapes, conformers and spins were searched with the learned potential OrbMol-v2. The lowest few of each spin were then relaxed in PBE0-D3(BJ), which also gave the harmonic vibrations. That used x2c-TZVPPall on C and H, and the energies' basis on other atoms.", "energies": "Single points on those structures, each with a search for lower electronic states, in x2c-TZVPPall (quadruple zeta from K on) with added diffuse functions, and with no counterpoise correction. Open shells are unrestricted, and so is a singlet where that lowers it. Each species has the spin that is lowest in ωB97M-V, which is the main method. ωB97M(2) is a double hybrid.", "CCSD(T)": "On restricted Hartree–Fock orbitals, in x2c-TZVPPall, plus MP2's change on going to x2c-QZVPPall with added diffuse functions. Hf to Hg instead have cc-pwCVTZ-PP and cc-pwCVQZ-PP, with core potentials. The valence is correlated, with any shells just under it, and the rest is frozen. It isn't extrapolated to a complete basis.", "thermal_terms": "An ideal gas at 1 bar, of rigid rotors with PBE0-D3(BJ)'s unscaled harmonic vibrations. The entropy of modes under about 100 cm⁻¹ is damped by Grimme's formula. Only one conformer counts, so entropies and free energies of floppy molecules are rough. All the methods share these terms, and the spin–orbit shift.", "charges_and_bond_orders": "Intrinsic charges and spin populations come from the DFT code's own form of intrinsic atomic orbitals, and bond orders are Wiberg–Mayer indices in similar orbitals.", "spin_orbit_coupling": "Its shift is that of self-consistent two-component PBE0, in a triple-zeta basis with spin–orbit core potentials on heavy atoms. A light degenerate radical has its first-order lowering instead, and a free F, Cl or Br atom has its hydride's shift plus that lowering (an atom's from the DFT code's built-in PBE atom)."}, "check_against_measurements": "This reaction counts as unchecked, as the check had too few cases like it. On 30 measured exchange enthalpies (nearly all the mean, per ligand, of replacing all of a centre's halides, methyls or hydrides with HF or water), ωB97M-V is off by a mean of 5 kJ/mol (11%), and passes the marks that were set beforehand.", "check_of_the_search": "Of 139 random reactions that were searched again, with 2.5 times the effort and other random starts, 0 of 263 species and 2 of 32 saddles came out over 4 kJ/mol lower. The largest fall in a barrier was 41 kJ/mol (13%). The reaction enthalpies moved by a mean of 0.1 kJ/mol (0.04%). That leaves out 1 whose repeat hadn't ended.", "products_less_reactants": {"enthalpy_at_298_K_kJ_per_mol": {"ωB97M-V": 22.2, "PBE0-D3(BJ)": 18.7, "r²SCAN-D4": 28.8, "ωB97M(2)": 22.5, "CCSD(T)": 15.8}, "agreement": "The 5 values agree on its sign. They span 13 kJ/mol, or 58% of ωB97M-V's.", "its_parts_kJ_per_mol": {"ωB97M-V electronic energy": 25.6, "spin–orbit shift": -0.1, "PBE0-D3(BJ) zero-point energy": -4.9, "heating to 298 K": 1.6}, "PBE0-D3(BJ)_entropy_at_298_K_J_per_mol_K": 21, "ωB97M-V_Gibbs_energy_at_1_bar_kJ_per_mol": {"298 K": 16, "500 K": 12, "700 K": 7}, "D3(BJ)_dispersion's_part_of_PBE0's_value_kJ_per_mol": -2.5}, "barrier": {"path": "One step, in the reactant's spin, in which one molecule of the co-reactant binds to the centre, and passes a hydrogen to the leaving ligand's donor atom. No other mechanism was searched, and one may be faster. Any complex of the two reactants isn't calculated here. Where a Lewis acid meets a base such as NH3 or H2O, the barrier from their complex can be higher by 100 kJ/mol or more.", "search": "It's the lowest found in 16 tries with the learned potential OrbMol-v2, refined in PBE0-D3(BJ). It was followed downhill to both sides in PBE0-D3(BJ) too.", "check_against_measurements": "This kind of step is unchecked, as the check had no such case. A check on 9 measured activation energies (of β-hydride elimination from alkyls of B, Al and Ga, and of the decay of SiH4, Si2H6 and GeH4) missed its marks, as only 5 gave a saddle in PBE0. With ωB97M-V added for such saddles, 9 of the same cases give one, and ωB97M-V is off by a mean of 10 kJ/mol (6.3%), and most on Si2H6, whose saddle lies under its products. Its changes between like molecules are 83% off, and too few are clear for a verdict.", "notes": ["The saddle lies below the separate reactants, which first bind to each other.", "In enthalpy the saddle lies below the separate products, so parting those takes more than this barrier."], "from_the_separate_reactants_to_the_saddle_without_tunnelling": {"enthalpy_at_298_K_kJ_per_mol": {"ωB97M-V": -6.5, "PBE0-D3(BJ)": -13.0, "r²SCAN-D4": -15.3, "ωB97M(2)": -2.8, "CCSD(T)": -4.6}, "agreement": "The 5 values leave its sign open, as at least one is within 4 kJ/mol of zero. They span 13 kJ/mol, or 192% of ωB97M-V's.", "its_parts_kJ_per_mol": {"ωB97M-V electronic energy": -2.0, "spin–orbit shift": 0.0, "PBE0-D3(BJ) zero-point energy": 0.7, "heating to 298 K": -5.2}, "PBE0-D3(BJ)_entropy_at_298_K_J_per_mol_K": -139, "ωB97M-V_Gibbs_energy_at_1_bar_kJ_per_mol": {"298 K": 35, "500 K": 64, "700 K": 93}, "D3(BJ)_dispersion's_part_of_PBE0's_value_kJ_per_mol": -6.7}, "saddle_in_PBE0-D3(BJ)": {"imaginary_wavenumber_cm⁻¹": 330, "breaking": [{"bond": "N–H", "length_Å": 1.403, "order": 0.35}, {"bond": "Sn–F", "length_Å": 2.288, "order": 0.21}], "forming": [{"bond": "F–H", "length_Å": 1.065, "order": 0.45}, {"bond": "Sn–N", "length_Å": 2.069, "order": 0.68}], "moving_hydrogen's_intrinsic_charge_e": 0.42, "centre's_intrinsic_charge_e": 2.09, "atoms_Å": "Sn 0.000 0.000 0.000; F -1.691 0.798 -1.319; F -0.051 1.677 0.861; F 1.013 -0.113 -1.586; F 1.115 -0.976 1.199; N -1.753 -1.099 0.042; H -2.089 -0.073 -0.855; H -1.647 -2.048 -0.295; H -2.190 -1.134 0.954"}}, "rates": {"method": "Transition-state theory for this one path, with no tunnelling or recrossing, for a free precursor molecule in 100 Pa of the co-reactant. It's capped where the step or its reverse would outrun the collisions of hard spheres 5 Å across. Where the two bind by over about 90 kJ/mol, most of the precursor can be held as their complex, and reacts more slowly than this. It's the forward rate alone, in the high-pressure limit, so a small molecule at a reactor's pressure can be far slower, and a surface far faster. The rates aren't checked against measurements, and an error of 10 kJ/mol changes one 8-fold at 300 °C. The methods share their entropies, whose error can be tenfold too, and isn't in the spread.", "200 °C": {"log10_of_the_rate_per_s": {"ωB97M-V": 3.3, "PBE0-D3(BJ)": 4.1, "r²SCAN-D4": 4.3, "ωB97M(2)": 2.9, "CCSD(T)": 3.1}, "spread_across_methods_in_powers_of_ten": 1.4, "in_ωB97M-V": {"set_by": "the saddle", "ΔH_kJ_per_mol": -7, "log10_of_the_prefactor_of_exp(−ΔH/RT)_per_s": 2.6}}, "300 °C": {"log10_of_the_rate_per_s": {"ωB97M-V": 3.3, "PBE0-D3(BJ)": 3.9, "r²SCAN-D4": 4.1, "ωB97M(2)": 2.9, "CCSD(T)": 3.1}, "spread_across_methods_in_powers_of_ten": 1.1, "in_ωB97M-V": {"set_by": "the saddle", "ΔH_kJ_per_mol": -6, "log10_of_the_prefactor_of_exp(−ΔH/RT)_per_s": 2.7}}, "400 °C": {"log10_of_the_rate_per_s": {"ωB97M-V": 3.2, "PBE0-D3(BJ)": 3.7, "r²SCAN-D4": 3.9, "ωB97M(2)": 2.9, "CCSD(T)": 3.1}, "spread_across_methods_in_powers_of_ten": 1.0, "in_ωB97M-V": {"set_by": "the saddle", "ΔH_kJ_per_mol": -5, "log10_of_the_prefactor_of_exp(−ΔH/RT)_per_s": 2.8}}}, "species": [{"species": "SnF4", "name": "tin tetrafluoride", "formula": "F4Sn", "spin": "singlet", "starts_relaxed": {"by the learned potential": 16, "by DFT, until clearly higher": 3}, "in_PBE0-D3(BJ)": {"bonds_to_the_centre": [{"ligand": "F", "count": 4, "distances_Å": {"Sn–F": 1.878}, "bond_order": 0.66, "relaxed_force_constant_N_per_m": 445, "ligand's_intrinsic_charge_e": -0.56}], "angles_degrees": {"F–Sn–F": [109, 110]}, "centre's_charge_e": {"intrinsic": 2.25, "Bader": 2.73}, "dipole_moment_D": 0.01, "highest_filled_level_eV": -12.44, "orbital_gap_eV": 8.8, "zero_point_energy_kJ_per_mol": 21.2, "entropy_at_298_K_J_per_mol_K": 325, "strongest_harmonic_infrared_bands_[cm⁻¹,km/mol]": [[183, 129], [686, 277]], "atoms_Å": "Sn 0.000 0.000 0.000; F -1.340 -0.125 -1.311; F -0.674 0.909 1.499; F 1.472 0.939 -0.695; F 0.541 -1.726 0.506"}}, {"species": "NH3", "name": "ammonia", "formula": "H3N", "smiles": "N", "spin": "singlet"}, {"species": "SnF3(NH2)", "name": "amidotrifluorotin", "formula": "H2F3NSn", "spin": "singlet", "starts_relaxed": {"by the learned potential": 24, "by DFT, until clearly higher": 4}, "in_PBE0-D3(BJ)": {"bonds_to_the_centre": [{"ligand": "F", "count": 3, "distances_Å": {"Sn–F": 1.896}, "bond_order": 0.62, "relaxed_force_constant_N_per_m": 398, "ligand's_intrinsic_charge_e": -0.58}, {"ligand": "NH2", "count": 1, "distances_Å": {"Sn–N": 1.986}, "bond_order": 0.91, "relaxed_force_constant_N_per_m": 291, "ligand's_intrinsic_charge_e": -0.31}], "angles_degrees": {"F–Sn–F": [104, 105, 109], "F–Sn–N": [113]}, "centre's_charge_e": {"intrinsic": 2.06, "Bader": 2.55}, "dipole_moment_D": 3.67, "highest_filled_level_eV": -9.15, "orbital_gap_eV": 6.62, "zero_point_energy_kJ_per_mol": 82.0, "entropy_at_298_K_J_per_mol_K": 365, "strongest_harmonic_infrared_bands_[cm⁻¹,km/mol]": [[178, 50], [556, 77], [648, 92], [657, 146], [688, 72]], "atoms_Å": "Sn 0.000 0.000 0.000; F 0.399 -1.757 -0.592; F -0.547 1.035 -1.492; F 1.675 0.724 0.489; N -1.326 0.026 1.478; H -1.634 -0.907 1.723; H -2.142 0.577 1.241"}}, {"species": "HF", "name": "hydrogen fluoride", "formula": "HF", "smiles": "F", "spin": "singlet"}], "run_times": ["search over shapes, conformers and spins, with the learned potential OrbMol-v2, 4 runs (2 to 7 atoms): 10 to 33 s each on 4 vCPUs (AMD EPYC).", "PBE0-D3(BJ) relaxations and vibrations, in the DFT code, 4 runs (2 to 7 atoms): 4 to 348 s each on 4 vCPUs (AMD EPYC).", "single points in four functionals, with PBE0's charges and bond orders, in the DFT code, 5 runs (2 to 9 atoms): 9 to 80 s each on 4 vCPUs (AMD EPYC).", "PBE0 single points without and with spin–orbit coupling, in the DFT code, 5 runs (2 to 9 atoms): 3 to 11 s each on 4 vCPUs (AMD EPYC).", "CCSD(T) in a triple-zeta basis, and MP2 in a quadruple-zeta one, in the DFT code, 2 runs (5 to 7 atoms): 23 to 37 s each on 8 vCPUs (AMD EPYC).", "CCSD(T) in a triple-zeta basis, and MP2 in a quadruple-zeta one, in the DFT code, 2 runs (2 to 4 atoms): 3 s each on 4 vCPUs (AMD EPYC).", "search for the saddle point, with the learned potential OrbMol-v2 (9 atoms): 98 s on 4 vCPUs (AMD EPYC).", "PBE0-D3(BJ) saddle search and vibrations, in the DFT code (9 atoms): 371 s on 4 vCPUs (AMD EPYC).", "CCSD(T) in a triple-zeta basis, and MP2 in a quadruple-zeta one, in the DFT code (9 atoms): 67 s on 16 vCPUs (AMD EPYC)."]}